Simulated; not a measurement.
{"material": "amorphous Zr₈₈Y₁₂ oxide", "nominal_atomic_percent": {"O": 65.99, "Y": 4.08, "Zr": 29.93}, "how_its_cells_were_made": "The learned potential PET-MAD-S 1.6 cooled 6 melts of about 100 atoms (starting temperature 3600 to 4100 K) at 79 to 89 K/ps, with its pressure corrected to DFT's, to 45% of their starting temperature, and then to 300 K in a few ps. VASP, in r²SCAN+rVV10 without spin, then relaxed each glass's atoms and volume at 0 K. Springs kept the hot anions from pairing. So fast a quench leaves more disorder than a real glass has, and the composition may really crystallise or unmix.", "cell": "Number 5 of 6. One cell's values scatter about the glass's.", "atoms_in_the_cell": {"O": 66, "Y": 4, "Zr": 30}, "structure": {"method": "A learned potential's quench, last relaxed in r²SCAN+rVV10 by our DFT code.", "cubic_cell_side_angstrom": 10.717, "positions_angstrom": {"O": [[5.43, 3.82, 0.58], [1.37, 8.28, 3.11], [0.81, 7.34, 8.12], [0.4, 6.14, 5.35], [3.38, 3.67, 5.75], [1.27, 2.16, 5.61], [6.22, 6.47, 3.72], [8.17, 9.16, 1.91], [1.08, 10.42, 1.29], [5.93, 1.39, 0.38], [4.52, 8.69, 2.93], [9.28, 6.64, 9.64], [7.96, 2.59, 7.98], [1.73, 4.97, 7.42], [0.16, 6.19, 1.64], [5.32, 6.66, 1.09], [10.32, 10.13, 4.23], [3.87, 10.05, 0.54], [9.37, 8.05, 6.5], [10.61, 0.63, 9.3], [10.02, 8.96, 0.22], [4.0, 6.11, 9.3], [6.92, 9.04, 4.28], [8.43, 1.45, 10.43], [1.2, 1.73, 3.2], [6.14, 4.05, 6.1], [5.56, 1.54, 8.57], [3.85, 0.77, 2.82], [2.57, 10.21, 4.6], [3.62, 3.25, 3.3], [6.57, 0.85, 2.81], [8.39, 5.45, 4.88], [5.55, 4.11, 8.68], [3.52, 6.13, 3.84], [3.01, 8.38, 8.87], [3.23, 2.87, 8.8], [1.21, 9.96, 7.2], [6.07, 3.82, 3.1], [7.77, 4.42, 10.56], [5.17, 1.67, 5.19], [9.48, 7.57, 3.61], [4.93, 9.8, 8.87], [4.49, 6.03, 6.5], [6.42, 7.47, 9.1], [9.34, 0.61, 2.08], [10.02, 3.54, 4.48], [8.14, 1.8, 4.94], [3.3, 1.16, 6.8], [10.23, 3.96, 6.87], [6.28, 9.12, 0.51], [2.75, 7.86, 0.89], [1.3, 4.69, 3.36], [7.54, 10.62, 6.74], [3.35, 2.32, 0.69], [0.22, 3.06, 0.87], [2.83, 8.07, 6.22], [8.1, 5.39, 7.46], [2.46, 0.23, 9.1], [7.85, 6.8, 1.25], [6.51, 7.56, 6.5], [5.1, 9.76, 6.21], [8.73, 4.58, 2.17], [10.7, 4.54, 9.42], [10.03, 1.14, 6.68], [2.61, 4.92, 0.94], [8.01, 9.75, 9.12]], "Y": [[0.99, 9.18, 9.44], [0.65, 8.52, 5.53], [1.29, 1.64, 7.79], [4.69, 7.87, 5.0]], "Zr": [[6.65, 0.36, 4.92], [10.25, 1.42, 4.61], [10.22, 5.77, 7.92], [7.46, 0.21, 1.16], [3.03, 1.42, 4.66], [2.76, 6.64, 7.71], [3.81, 4.27, 10.15], [8.12, 7.46, 5.17], [4.1, 0.87, 9.96], [6.89, 2.81, 9.73], [10.21, 9.19, 2.4], [9.72, 5.11, 0.29], [8.21, 8.12, 10.46], [10.5, 1.16, 0.57], [6.41, 8.07, 2.39], [6.48, 9.21, 7.77], [4.49, 8.14, 10.44], [3.26, 9.87, 7.28], [1.92, 3.2, 2.05], [2.86, 9.75, 2.36], [4.78, 4.67, 4.51], [2.2, 6.5, 2.27], [6.18, 5.86, 7.76], [5.08, 2.24, 2.17], [1.2, 4.29, 5.58], [9.97, 5.46, 3.48], [8.8, 0.76, 8.16], [8.38, 3.72, 5.99], [6.74, 5.12, 1.61], [4.72, 2.76, 7.13]]}}, "density": {"method": "The volume that VASP's r²SCAN+rVV10 gave after the learned potential's quench.", "known_error": "It was 4% from the measured density (root mean square) in 45 oxide glasses and dense films.", "g_per_cm3": 5.6}, "thermal_conductivity": {"method": "Calculated by the harmonic theory of Allen and Feldman, in r²SCAN+rVV10 without spin, by our plane-wave PAW DFT code. That relaxed the cell's atoms again at its volume, to 0.003 eV/Å, and found its force constants by perturbation theory, at 500 eV and Γ. They were interpolated to 4×4×4 wavevectors, with the long-ranged forces of the Born charges. A mode's diffusivity sums its couplings to the others by the heat flux, and we gave that sum's delta function a Gaussian's standard deviation of 1.1 meV, which is four spacings of the lower half of the modes. The modes have Bose–Einstein statistics, and the structure is frozen at every temperature. Anharmonicity, the long free paths of sound waves, any electrons' heat and a film's interfaces are left out.", "known_error": "It usually reads low, and it failed its check on films. For about 55 bulk oxide glasses at room temperature, it gave a median 0.8 of the measured value, and 0.65 to 1.1 for eight in ten. About a quarter of those were measured as diffusivities, which we multiplied by our own heat capacities. For 19 oxide and nitride films the median was 0.8 too, but that range was 0.5 to 1.6, and it predicted the changes between one laboratory's films no better than assuming none. In–Zn and In–Ga–Zn oxides read 0.45 to 0.75, and no oxide of Hf or Zr could be checked. Other temperatures are nearly unchecked, and the cold values can be much lower still, as Si₃N₄'s was at 100 K.", "at_300_k_w_per_m_k": 1.04, "along_x_y_and_z_at_300_k_w_per_m_k": [1.04, 1.02, 1.06], "by_temperature_w_per_m_k": {"100 K": 0.494, "150 K": 0.71, "200 K": 0.862, "250 K": 0.966, "300 K": 1.04, "400 K": 1.13, "500 K": 1.17, "600 K": 1.2}}, "dielectric_response": {"method": "Perturbation theory in r²SCAN+rVV10 by our DFT code, on a shifted 2×2×2 mesh, with the ions' part from the harmonic modes at Γ. One soft mode can dominate that part in a cell.", "known_error": "These weren't themselves checked against measurements. In 356 oxide cells both constants were a median 2% above those of a method in VASP, whose static constant erred by about 25% against measured oxides. That one was 1.6 to 1.8 times too high for five of nine films with much La or Zr, and only 0.4 to 0.6 of the four highest measured constants, those of Nb₂O₅, SrTa₂O₆, LaLuO₃ and a bismuth borate.", "electronic_dielectric_constant": 4.74, "static_dielectric_constant": 23.7, "mean_born_charges_e": {"O": -2.58, "Y": 3.99, "Zr": 5.14}}, "run_times": ["r²SCAN+rVV10 relaxation, perturbation theory with a field and Allen–Feldman sums in our DFT code (100 atoms): 624 s on 16 vCPUs (AMD EPYC)."]}